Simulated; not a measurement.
{"formula": "SrCa(O2)2", "space_group": "C2", "property": "shifts of the vibrations at Γ with pressure", "method": {"name": "harmonic modes at Γ, from force constants by perturbation theory in r²SCAN, in cells with 2% less and more volume, with the shape and atoms relaxed", "program": "The DFT code, with our own scripts for the modes and their slopes", "known_error": "In our tests on 14 insulators without moments, half of 62 measured slopes, all under 10 cm⁻¹ per GPa, were met within 0.4, and nine in ten within 1.1."}, "notes": ["A Grüneisen parameter is −d ln ν/d ln V, and a slope is that times the frequency over the bulk modulus, both at zero pressure and 0 K.", "In our tests, two codes' Grüneisen parameters differed by up to 0.15 for lines above 170 cm⁻¹, and mostly by up to 0.4 for those from 90 to 150, and none under 90 was compared. For a line near 90 cm⁻¹ that pressure softens fast, they were −5.9 and −4.4.", "Polar modes are taken at their transverse frequencies.", "The cell's angles change too, so the axes' changes needn't add up to the volume's.", "The remaining notes are on the crystal's structure and ground state.", "The gap in r²SCAN is typically 20 to 30% too narrow, by our tests."], "values": {"highest_mode_slope_cm-1_per_GPa": 5.9, "highest_mode_gruneisen_parameter": 0.56, "least_gruneisen_parameter_of_modes_from_50_cm-1": 0.54, "modes": [{"frequency_cm-1": 132, "symmetry": "B", "allowed_in": "Raman and infrared", "gruneisen_parameter": 1.0, "slope_cm-1_per_GPa": 1.6, "kinetic_energy_and_motion": "Ca 46%, Sr 33%, O 21%"}, {"frequency_cm-1": 141, "symmetry": "A", "allowed_in": "Raman and infrared", "gruneisen_parameter": 0.9, "slope_cm-1_per_GPa": 1.5, "kinetic_energy_and_motion": "Ca 46%, Sr 42%"}, {"frequency_cm-1": 222, "symmetry": "B", "allowed_in": "Raman and infrared", "gruneisen_parameter": 1.43, "slope_cm-1_per_GPa": 3.8, "kinetic_energy_and_motion": "O 66%, Sr 34%; shifts O₂ groups"}, {"frequency_cm-1": 243, "symmetry": "B", "allowed_in": "Raman and infrared", "gruneisen_parameter": 1.51, "slope_cm-1_per_GPa": 4.4, "kinetic_energy_and_motion": "O 83%"}, {"frequency_cm-1": 248, "symmetry": "A", "allowed_in": "Raman and infrared", "gruneisen_parameter": 2.05, "slope_cm-1_per_GPa": 6.1, "kinetic_energy_and_motion": "O 69%, Ca 22%; shifts O₂ groups"}, {"frequency_cm-1": 252, "symmetry": "B", "allowed_in": "Raman and infrared", "gruneisen_parameter": 2.01, "slope_cm-1_per_GPa": 6.0, "kinetic_energy_and_motion": "O 54%, Ca 38%"}, {"frequency_cm-1": 263, "symmetry": "A", "allowed_in": "Raman and infrared", "gruneisen_parameter": 1.86, "slope_cm-1_per_GPa": 5.8, "kinetic_energy_and_motion": "O 97%; shifts O₂ groups"}, {"frequency_cm-1": 272, "symmetry": "B", "allowed_in": "Raman and infrared", "gruneisen_parameter": 1.71, "slope_cm-1_per_GPa": 5.6, "kinetic_energy_and_motion": "O 79%, Sr 19%"}, {"frequency_cm-1": 302, "symmetry": "A", "allowed_in": "Raman and infrared", "gruneisen_parameter": 1.68, "slope_cm-1_per_GPa": 6.0, "kinetic_energy_and_motion": "O 93%; turns O₂ groups"}, {"frequency_cm-1": 309, "symmetry": "B", "allowed_in": "Raman and infrared", "gruneisen_parameter": 1.1, "slope_cm-1_per_GPa": 4.0, "kinetic_energy_and_motion": "Ca 50%, O 47%"}, {"frequency_cm-1": 339, "symmetry": "B", "allowed_in": "Raman and infrared", "gruneisen_parameter": 1.42, "slope_cm-1_per_GPa": 5.7, "kinetic_energy_and_motion": "O 84%, Ca 15%; turns O₂ groups"}, {"frequency_cm-1": 339, "symmetry": "A", "allowed_in": "Raman and infrared", "gruneisen_parameter": 0.93, "slope_cm-1_per_GPa": 3.8, "kinetic_energy_and_motion": "O 100%; turns O₂ groups"}, {"frequency_cm-1": 355, "symmetry": "A", "allowed_in": "Raman and infrared", "gruneisen_parameter": 1.08, "slope_cm-1_per_GPa": 4.6, "kinetic_energy_and_motion": "O 95%; shifts O₂ groups"}, {"frequency_cm-1": 863, "symmetry": "B", "allowed_in": "Raman and infrared", "gruneisen_parameter": 0.54, "slope_cm-1_per_GPa": 5.6, "kinetic_energy_and_motion": "O 100%; stretches O–O"}, {"frequency_cm-1": 885, "symmetry": "A", "allowed_in": "Raman and infrared", "gruneisen_parameter": 0.56, "slope_cm-1_per_GPa": 5.9, "kinetic_energy_and_motion": "O 100%; stretches O–O"}], "bulk_modulus_GPa": 84, "percent_change_of_axes_for_1_percent_of_volume": {"a": 0.16, "b": 0.47, "c": 0.26}}, "structure": {"cell": {"a": 7.008, "b": 3.729, "c": 7.229, "beta": 118.41}, "sites": [["Sr", "2a", 0, 0, 0], ["Ca", "2b", 0, 0.2978, 0.5], ["O", "4c", 0.2298, -0.0021, 0.8198], ["O", "4c", 0.2502, 0.7995, 0.6507]], "relaxed_in": "r²SCAN", "starting_structure": "a calculated one from the Open Quantum Materials Database"}, "ground_state": {"method": "r²SCAN", "program": "dft", "energy_above_hull_meV_per_atom": 18, "magnetic_order": "none"}, "notes_on_the_results": {"notes": ["A separate calculation of its harmonic spectrum, by frozen waves, found no imaginary mode at its own wavevectors."]}, "run_times": {"this_property": ["r²SCAN relaxation in a fixed cell, 9 runs (6 atoms, 500 k-points): from 8 s (1 step) to 15 s (3 steps) on 16 vCPUs (AMD EPYC), summing to 1.7 min.", "r²SCAN DFPT Γ-point phonons with their ground state, 3 runs (6 atoms, 120 k-points): 10 to 12 s each on 16 vCPUs (AMD EPYC), summing to 34 s.", "Together these used 37 vCPU-minutes."]}}